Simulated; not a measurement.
{"formula": "InBrCl2", "space_group": "P-1", "property": "band gap", "method": {"name": "HSE06, without phonons or spin–orbit coupling, but for the values that name the coupling", "program": "dft"}, "values": {"band_gap_eV": 4.36, "gap_type": "direct", "valence_top_at": "Γ", "conduction_bottom_at": "Γ", "least_direct_gap_eV": 4.36, "band_gap_with_spin_orbit_eV": 4.32}, "structure": {"cell": {"a": 6.415, "b": 6.555, "c": 7.126, "alpha": 90.77, "beta": 116.61, "gamma": 119.08}, "sites": [["In", "2i", 0.1678, 0.3346, 0.0005], ["Br", "2i", 0.0088, 0.0841, 0.2545], ["Cl", "2i", 0.3021, 0.7205, 0.2381], ["Cl", "2i", 0.3398, 0.567, 0.7643]], "relaxed_in": "r²SCAN+rVV10", "starting_structure": "a calculated one from the Open Quantum Materials Database"}, "ground_state": {"method": "r²SCAN+rVV10", "program": "dft", "energy_above_hull_meV_per_atom": 2, "band_gap_eV": 3.66, "magnetic_order": "none"}, "notes_on_the_results": {"notes": ["The gap with spin–orbit coupling is HSE06's, less the 0.04 eV that the coupling takes from the gap in r²SCAN on this structure."], "on_the_method": {"known_error": "In our tests on ten ionic halides to which it gave 4 to 6 eV, HSE06 was 1.1 to 2.6 eV narrower than the measured band gap."}}, "run_times": {"this_property": ["HSE06 single point with band energies (8 atoms, 3×3×3 k-mesh, bands at 11 k-points): 12 s on 16 vCPUs (Intel Xeon).", "r²SCAN single point (8 atoms, 48 k-points): 9 s on 4 vCPUs (Intel Xeon).", "r²SCAN single point (8 atoms, 210 k-points): 8 s on 16 vCPUs (Intel Xeon).", "r²SCAN single point with band energies (8 atoms, 48 k-points, bands at 197 k-points): 7 s on 16 vCPUs (Intel Xeon).", "r²SCAN single point with band energies, 2 runs (8 atoms, 48 k-points): 11 s (bands at 15 k-points) and 13 s (bands at 37 k-points) on 4 vCPUs (Intel Xeon).", "r²SCAN+SOC single point with band energies (8 atoms, 48 k-points, with a search for the band edges over many further k-points): 7 s on 16 vCPUs (AMD EPYC).", "Together these used 11 vCPU-minutes.", "Of these, the runs added for a study of the band edges with spin–orbit coupling (methods run: r²SCAN, r²SCAN+SOC) used 8.1 vCPU-minutes.", "A calculation may also rest on runs that weren't added for it."]}}